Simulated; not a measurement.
{"property": "XPS core-level shifts at a defect", "host": "bixbyite Y₂O₃", "formula": "Y2O3", "space_group": "Ia-3", "defect": "Ca on a site of Y next to an interstitial H", "symbol": "Ca_Y–H_i(0)", "charge": 0, "series": ["Core-level shifts of Ca in bixbyite Y₂O₃", "Core-level shifts of the host's atoms around a guest on a site of Y next to an interstitial H in bixbyite Y₂O₃"], "method": "Every value is calculated by DFT, and not measured, in the plane-wave PAW program VASP 6.6.1. The cell has 160 sites, on a lattice from r²SCAN in our DFT code, with one mean-value k-point, a cutoff of 410 eV and the PAW files Ca_sv, H, O and Y_sv. The start is the lowest state of this charge in an earlier search of many sites, shapes and spins, in r²SCAN and HSE06. Its relaxation is in the meta-GGA r²SCAN, as a closed shell. That state's bonds, charges and core levels are used to choose at most three atoms, within 5.5 Å of the defect. On that structure, r²SCAN, the screened hybrid HSE06 and the GGA PBEsol give each one's binding energy as the difference of two total energies (ΔSCF), without and with a whole core hole. Its electron leaves the cell, the valence electrons relax, and the atoms and the other core electrons are held. The hole has no spin, and there is no spin–orbit coupling. Such an energy holds a constant of the PAW file, so only its shift is given, from a reference in the same supercell. Our own code aligns each cell with the perfect one by its far atoms' core levels, and takes out the potential of a charged defect's images, as Kumagai and Oba's point charges (Phys. Rev. B 89, 195205) in the crystal's calculated static permittivity. Bader charges are from critic2, with the smooth valence density summed in the whole density's basins, so they can differ from all-electron ones. The warm-ups start from neutral atoms' density, which in a charged cell draws a harmless warning from VASP's mixer (BRMIX).", "definitions": "A positive shift is to a higher binding energy. It's that between two peaks of one sample, with one Fermi level, in the limit of few defects. A defect that moves the Fermi level also moves all the peaks together, which isn't counted. A charged defect's own potential is counted, with no screening by free carriers or by a nearby defect of the other sign. The initial-state part is from the Kohn–Sham core level in the ground state, and the screening part is the rest, which is negative where the electrons screen the hole better than at the reference. The final state is the one that an SCF with a closed shell reached, and there are no satellites, widths or intensities. Few atoms lie beside a dilute defect, so a shift doesn't show that its peak could be seen. A small v is a vacancy.", "lab_check": "This method missed its lab check, whose mark was a mean miss of 25%. On 36 shifts of a host's atom with one or two known bonds changed, r²SCAN's mean miss was 0.63 eV, or 56% of the measured shifts' mean size (59% in HSE06 and 52% in PBEsol). Of the 34 that were measured at 0.3 eV or more, it gave 33 the right sign and 1 almost no shift, but it gave the smaller shift of Si–H in silicon the wrong sign. All are lines of O, C, Si, Ge or As, so no metal's line was checked, and none was measured at a lone defect in a bulk crystal. They are of the same bond at a surface, at an interface or in a film, where its strain, screening and charge differ. Our shift was too large in 13 of the 14 where our defect was charged (mostly O–H), and too small in 15 of the 22 where it was neutral. On 6 shifts between two forms of a guest, mostly in heavily doped or implanted samples, r²SCAN's mean miss was 2.55 eV (89%), with every sign right. Most of that miss is from two shifts in SiO₂ between forms of opposite charge, which it made about 2.5 times too large.", "known_error": "In our tests in r²SCAN, a cell about twice as large moved 35 shifts at 16 charged defects by a mean 0.02 eV (1.5% of their mean size) and at most 0.08, and 12 shifts at 6 neutral ones by a mean 0.04 eV (6%) and at most 0.15, at a deep defect in silicon. A cutoff of 600 eV with harder PAW files for the light elements moved 20 shifts by a mean 0.01 eV (0.7%). Like atoms' core levels in the perfect cells differ by up to 0.04 eV, and mostly by under 0.01, so a shift of under 0.1 eV means little. Searching 61 defects again, with three times the random moves, found a lower state at 7 of their 183 stable charges (4%).", "notes": ["H has no core level."], "lines": [{"line": "Ca 2p", "atom": "Ca2", "which": "the defect's own Ca", "neighbours_in_r²SCAN": "6 O at 2.28 to 2.45 Å", "Bader_charge_in_r²SCAN_e": 1.57, "against": "the line of Ca_Y(-1) in the same crystal", "shift_eV": {"r²SCAN": 0.36, "HSE06": 0.38, "PBEsol": 0.34}, "agreement_between_methods": "The three methods agree on the sign. They span 0.04 eV, or 11% of their mean size.", "parts_in_r²SCAN_eV": {"initial_state": 0.37, "screening": -0.01}, "alignment_and_images_included_in_r²SCAN_eV": 0.24, "reference_sites_in_r²SCAN": [{"neighbours": "6 O at 2.37 Å", "Bader_charge_e": 1.57}]}, {"line": "O 1s", "atom": "O3", "which": "an O that is bonded to H, and is on or near a site of its own, 1.0 Å from the nearest part of the defect", "neighbours_in_r²SCAN": "1 H at 0.99 Å, 3 Y at 2.34 to 2.62 Å, 1 Ca at 2.45 Å and 1 O at 2.80 Å", "Bader_charge_in_r²SCAN_e": -1.43, "against": "the line of O in the perfect crystal", "shift_eV": {"r²SCAN": 2.47, "HSE06": 2.5, "PBEsol": 2.24}, "agreement_between_methods": "The three methods agree on the sign. They span 0.26 eV, or 11% of their mean size.", "parts_in_r²SCAN_eV": {"initial_state": 1.68, "screening": 0.79}, "alignment_and_images_included_in_r²SCAN_eV": 0.0, "reference_sites_in_r²SCAN": [{"neighbours": "4 Y at 2.25 to 2.33 Å", "Bader_charge_e": -1.47}]}, {"line": "Y 3d", "atom": "Y7", "which": "the Y whose bonds the defect changes most, or one of several such, which is on or near a site of its own, 2.4 Å from the nearest part of the defect", "neighbours_in_r²SCAN": "6 O at 2.23 to 2.34 Å and 1 H at 2.36 Å", "Bader_charge_in_r²SCAN_e": 2.18, "against": "the line of Y on the same kind of site in the perfect crystal", "shift_eV": {"r²SCAN": 0.08, "HSE06": 0.09, "PBEsol": 0.06}, "shift_from_the_mean_line_of_all_its_sites_eV": {"r²SCAN": 0.05, "HSE06": 0.06, "PBEsol": 0.03}, "agreement_between_methods": "The three methods agree that it's within 0.1 eV of zero. They span 0.03 eV.", "parts_in_r²SCAN_eV": {"initial_state": 0.08, "screening": 0.0}, "alignment_and_images_included_in_r²SCAN_eV": 0.0, "reference_sites_in_r²SCAN": [{"share": 0.25, "neighbours": "6 O at 2.28 Å", "Bader_charge_e": 2.21, "shift_from_the_mean_eV": 0.08}, {"is_this_atom's": true, "share": 0.75, "neighbours": "6 O at 2.25 to 2.33 Å", "Bader_charge_e": 2.2, "shift_from_the_mean_eV": -0.03}]}], "structure_in_r²SCAN": {"shape": "One H lies between the sites, with 1 O at 0.99 Å. One Ca lies on a 6-fold site of Y, with 6 O at 2.28 to 2.45 Å and 1 H at 2.59 Å. Those two atoms are 2.59 Å apart. The site of Y that holds Ca is of kind 1 of 2, which has 6 O at 2.28 Å in the perfect crystal.", "largest_force_eV_per_Å": 0.02, "triplet_above_the_closed_shell_at_this_structure_and_k_point_eV": 4.91, "nearest_and_most_shifted_atoms": {"columns": "atom, x, y and z (Å from the defect's middle), Bader charge (e), and initial-state shift (eV; Ca 2p, O 1s and Y 3d) from its own site in the perfect crystal, or for one of the defect's own atoms from its reference", "rows": ["H1 -0.140 -1.196 0.471 +0.61 –", "Ca2 0.140 1.196 -0.471 +1.57 +0.37", "O3 -0.803 -0.608 0.901 -1.43 +1.68", "O4 1.123 -2.635 0.991 -1.47 +0.26", "O5 1.264 2.660 -1.817 -1.46 -0.29", "O6 -1.413 2.477 0.726 -1.46 -0.20", "Y7 0.182 -1.607 2.769 +2.18 +0.08", "O8 1.654 -0.306 -1.476 -1.46 -0.27", "O9 1.547 2.193 1.146 -1.46 -0.32", "O10 -1.299 -0.013 -1.931 -1.46 -0.28", "Y11 -2.595 -1.238 -0.490 +2.20 +0.08", "O12 -1.350 -2.841 -1.421 -1.47 +0.03", "Y13 2.795 -1.876 -0.406 +2.19 -0.03", "Y14 0.141 -4.214 -0.395 +2.21 +0.00", "Y15 0.145 -1.536 -2.704 +2.19 -0.13", "Y16 2.453 1.104 -3.029 +2.19 -0.12", "Y17 -2.186 1.132 2.287 +2.20 +0.23"]}, "references": {"Ca_Y(-1)": "One Ca lies on a 6-fold site of Y, with 6 O at 2.37 Å. The site of Y that holds Ca is of kind 1 of 2, which has 6 O at 2.28 Å in the perfect crystal."}, "primitive_cell_Å": ["5.3045 5.3045 5.3045", "5.3045 -5.3045 -5.3045", "-5.3045 5.3045 -5.3045"], "supercell_matrix": [[-1, 1, 0], [0, -1, 1], [1, 2, 1]], "nearest_image_Å": 15}, "run_times": ["r²SCAN relaxation in VASP, with core levels and a triplet's single point, 2 runs (160 to 161 atoms): 1,304 to 1,530 s each on 16 vCPUs (AMD EPYC, Intel Xeon).", "r²SCAN relaxation of the perfect cell in VASP, with core levels and Bader charges (160 atoms): 566 s on 16 vCPUs (AMD EPYC).", "r²SCAN single point in VASP, and its Bader charges in critic2, 3 runs (160 to 161 atoms): 355 to 779 s each on 16 vCPUs (AMD EPYC).", "r²SCAN single points without a core hole and with each, in VASP, from a semilocal warm-up, 4 runs (160 to 161 atoms): 780 to 3,636 s each on 16 vCPUs (AMD EPYC).", "HSE06 single point without a core hole, in VASP, from a semilocal warm-up, 3 runs (160 to 161 atoms): 2,812 to 3,844 s each on 16 vCPUs (AMD EPYC).", "HSE06 single point with a core hole, in VASP, from a semilocal warm-up, 7 runs (160 to 161 atoms): 2,712 to 4,084 s each on 16 vCPUs (AMD EPYC, Intel Xeon).", "PBEsol single points without a core hole and with each, in VASP, from a semilocal warm-up, 4 runs (160 to 161 atoms): 494 to 1,552 s each on 16 vCPUs (AMD EPYC).", "PBEsol single point without a core hole, in VASP, from a semilocal warm-up (160 atoms): 256 s on 16 vCPUs (AMD EPYC)."]}